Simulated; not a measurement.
{"formula": "CuPdF4", "space_group": "P2_1/c", "property": "dielectric response", "method": {"name": "r²SCAN finite displacements for the vibrations and the Born charges, by forces and Berry phases, and HSE06 perturbation theory for the electronic permittivity, at 0 K, in its magnetic order", "program": "dft", "known_error": "In our tests of this method on magnetic insulators in which HSE06 gave a value, most of them with a U, the electronic permittivity was typically 5% from the measured one (12 crystals, whose mean errors reached 10%), and the static one typically 7% (15, many measured at room temperature, whose mean errors reached 21%), but no tested crystal was made of layers or chains."}, "notes": ["Perturbation theory here doesn't take r²SCAN with spin, so the electronic permittivity is HSE06's, on the same structure.", "The indices and the reflectance, at normal incidence, hold well below the gap and above the vibrations, and the polarisability is by Clausius and Mossotti's relation. A single permittivity is a mean over directions, and the single index and the reflectance follow from the mean electronic permittivity. The principal indices are listed lowest first, and the birefringence is their spread.", "Tensors have x along a and y in the plane of a and b, and a Born tensor is that of the atom at its site's listed position, with a row for each direction of the field. An element's sites are numbered in the structure's order.", "The listed frequencies are harmonic, at Γ and transverse, with each degenerate set given once. Stability away from Γ wasn't calculated.", "The remaining notes are on the crystal's structure and ground state.", "r²SCAN can choose the wrong magnetic order, or give one to a crystal that really has none."], "caution": "Some of these results are doubtful; see the notes after them.", "values": {"static_permittivity": 4.48, "electronic_permittivity": 2.81, "ionic_permittivity": 1.67, "refractive_index": 1.68, "principal_refractive_indices": [1.566, 1.694, 1.761], "birefringence": 0.196, "reflectance_below_the_gap": 0.064, "electronic_polarisability_Å3_per_formula_unit": 7.04, "static_permittivity_tensor": [[4.84, 0, -0.13], [0, 4.72, 0], [-0.13, 0, 3.89]], "electronic_permittivity_tensor": [[3.1, 0, 0.05], [0, 2.87, 0], [0.05, 0, 2.46]], "born_charges_e": [{"site": "Cu", "mean": 2.12, "tensor": [[2.72, 0.35, -0.03], [-0.1, 2.19, -0.65], [0.07, -0.25, 1.46]]}, {"site": "Pd", "mean": 1.79, "tensor": [[2.27, 0.35, 0.05], [0.15, 2.04, -0.76], [0.08, -0.65, 1.05]]}, {"site": "F1", "mean": -1.0, "tensor": [[-1.26, 0.63, -0.11], [0.58, -0.96, -0.14], [-0.15, -0.02, -0.77]]}, {"site": "F2", "mean": -0.96, "tensor": [[-1.23, -0.69, 0.1], [-0.75, -1.15, 0.15], [0.07, 0.2, -0.49]]}], "infrared_active_frequencies_cm-1": [40, 53, 79, 123, 131, 180, 184, 198, 206, 229, 232, 234, 244, 390, 400, 426, 447, 495, 496, 553, 554], "permittivity_that_each_adds": [0.01, 0.04, 0.09, 0.21, 0.05, 0.08, 0.02, 0.02, 0.04, 0.02, 0.07, 0.04, 0.05, 0.07, 0.08, 0.06, 0.01, 0.12, 0.31, 0.15, 0.14], "other_optical_frequencies_cm-1": [91, 107, 179, 191, 288, 294, 304, 307, 399, 415, 519, 528], "highest_polar_longitudinal_frequency_cm-1": 626}, "structure": {"cell": {"a": 5.323, "b": 4.39, "c": 6.949, "beta": 105.1}, "sites": [["Cu", "2a", 0, 0, 0], ["Pd", "2d", 0.5, 0, 0.5], ["F", "4e", 0.1489, 0.1818, 0.3763], ["F", "4e", 0.3331, 0.6623, 0.6075]], "relaxed_in": "r²SCAN", "starting_structure": "a calculated one from the Open Quantum Materials Database"}, "ground_state": {"method": "r²SCAN", "program": "dft", "energy_above_hull_meV_per_atom": 57, "magnetic_order": "ferromagnetic", "kind_of_order_is_decided_in_this_method": false}, "notes_on_the_results": {"notes": ["Light that passes straight through the layers has indices of 1.694 and 1.760, which differ by 0.065.", "For a field straight across the layers the static permittivity is 3.89. Of the 1.67 that the ions add to the mean permittivity, 0.31 comes from the vibration at 496 cm⁻¹ (kinetic energy 79% F and 12% Pd), 0.21 from that at 123 cm⁻¹ (64% Cu and 27% Pd) and 0.15 from that at 553 cm⁻¹ (80% F and 11% Pd). The polar vibrations' mean frequency, weighted by what each adds and taken over inverse squares, is 195 cm⁻¹. That leaves out those under 79 cm⁻¹, which together add only 0.05.", "The lowest optical vibration's kinetic energy is 45% Pd, 30% F and 25% Cu, and the highest one's 80% F and 11% Pd.", "Where the gap without exact exchange is narrow or closed, as it is here, HSE06's electronic permittivity can be far off.", "The structure's symmetry forbids piezoelectricity.", "For comparison, the crystal was relaxed again and calculated wholly in PBEsol, with a U of 7 eV on Cu. Its volume there is 0.5% larger. Its gap on the k-mesh is then 0.48 eV. That gives a mean electronic permittivity of 5.67 and a static one of 7.73, with the lowest vibration at 39 cm⁻¹. That relaxation, and any run in PBEsol with phonons or Berry phases, count in this record's times, but not in its values.", "The remaining notes are on the crystal's structure and ground state.", "The magnetic order is undecided, since the lowest states are too close to rank with confidence.", "The gap depends on the order: in r²SCAN and on the same k-points, another state, with opposed spins and no net moment, has a gap that is 0.20 eV wider.", "Without a U, the gap in r²SCAN of a compound with moments on an open d shell can be several times too narrow."]}, "run_times": {"this_property": ["r²SCAN finite-difference Γ-point phonons with their ground state (12 atoms, 240 k-points, spin-polarised): 8.4 min on 16 vCPUs (Intel Xeon).", "r²SCAN single point with Berry-phase polarisation, 19 runs (12 atoms, 378 k-points, spin-polarised): 20 to 74 s each on 16 vCPUs (Intel Xeon), summing to 16 min.", "HSE06 single point (12 atoms, 60 k-points, spin-polarised): 45 s on 16 vCPUs (Intel Xeon).", "HSE06 DFPT permittivity and Born charges with their ground state (12 atoms, 60 k-points, further k-points of its own for the field's response, spin-polarised): 5.2 min on 32 vCPUs (Intel Xeon).", "PBEsol+U single point, 4 runs (12 atoms, spin-polarised): from 5 s (36 k-points, light settings) to 11 s (60 k-points) on 4 vCPUs (Intel Xeon), summing to 32 s.", "PBEsol+U single point (12 atoms, 288 k-points, spin-polarised): 15 s on 16 vCPUs (Intel Xeon).", "PBEsol+U search for the lowest filling of the orbitals, 2 runs (12 atoms, 18 k-points, spin-polarised, light settings): 4 to 19 s each on 4 vCPUs (Intel Xeon).", "PBEsol+U relaxation, 2 runs (12 atoms, spin-polarised): 14 s (120 k-points, 8 steps) and 14 s (240 k-points, 2 steps) on 16 vCPUs (Intel Xeon).", "PBEsol+U single point with band energies, 2 runs (12 atoms, 240 k-points, spin-polarised): 12 s (bands at 16 k-points) and 22 s (bands at 230 k-points) on 16 vCPUs (Intel Xeon).", "PBEsol+U DFPT Γ-point phonons, permittivity and Born charges with their ground state (12 atoms, 240 k-points, further k-points of its own for the field's response, spin-polarised): 3.6 min on 16 vCPUs (Intel Xeon).", "Together these used 11 vCPU-hours."]}}